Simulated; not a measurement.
{"formula": "MgPd2Zn3", "space_group": "C2/m", "property": "optical response and colour of a metal", "method": {"name": "r²SCAN", "program": "dft", "known_error": "In our tests on 21 metals, its reflectance near 633 nm missed the measured one by 4 percentage points in the median, but by 19 to 28 in copper, TiN and AuAl₂, and in an earlier test by 38 in VN."}, "notes": ["The spectrum is that of independent particles, without local fields or spin–orbit coupling. The free electrons' damping isn't calculated, but taken as 0.1 eV. The transitions between bands are smeared by 0.1 eV, and their lifetimes, which would smooth peaks and dips, are left out.", "A reflectance is a flat surface's at normal incidence, and the colour is that of its mirror reflection in daylight. They and ε are means over polarisations. The film is free-standing and has that mean ε, and the sunlight is AM1.5G. The sphere is far smaller than the wavelength, and a value for a range is a mean over photon energy.", "The lowest plasmon is taken as the first energy at which ε₁ rises through zero with an ε₂ under 2, or under 5 if that zero is sharp."], "values": {"unscreened_plasma_energy_of_free_electrons_eV": 5.82, "least_unscreened_plasma_energy_over_polarisations_eV": 5.08, "polarisation_of_plasmon_and_onset": "in the direction in which the crystal conducts best", "lowest_plasmon_eV": null, "interband_onset_eV": null, "reflectance_percent": {"450 nm": 55, "550 nm": 67, "633 nm": 73, "650 nm": 74}, "permittivity_at_633_nm": {"ε1": -13, "ε2": 11}, "interband_ε2": {"0.5 eV": 136, "0.75 eV": 76, "1 eV": 34, "1.25 eV": 19, "1.5 eV": 15, "2 eV": 11, "3 eV": 8.7, "5 eV": 5.3}, "plasmonic_quality_−ε1/ε2_at_633_nm": 1.2, "colour_CIELAB": {"L*": 85, "a*": 1, "b*": 10, "C*": 10}, "sunlight_absorbed_by_an_opaque_piece_percent": 25, "daylight_through_a_10_nm_film_percent": 35, "width_of_hyperbolic_range_eV": 0.0, "absorption_of_a_small_sphere_in_water_um2_per_um3": {"400 to 700 nm": 23, "700 to 1350 nm": 2.9}, "mean_interband_ε2_from_800_to_2500_nm": 49}, "structure": {"cell": {"a": 14.535, "b": 3.558, "c": 8.283, "beta": 124.77}, "sites": [["Mg", "4i", 0.0917, 0, 0.4749], ["Pd", "4i", 0.2391, 0, 0.3495], ["Pd", "4i", 0.4163, 0, 0.2709], ["Zn", "4i", 0.082, 0, 0.9618], ["Zn", "4i", 0.2511, 0, 0.879], ["Zn", "4i", 0.4163, 0, 0.7871]], "relaxed_in": "r²SCAN", "starting_structure": "a calculated one from the Alexandria database"}, "ground_state": {"method": "r²SCAN", "program": "dft", "energy_above_hull_meV_per_atom": 52, "magnetic_order": "none"}, "notes_on_the_results": {"notes": ["The free electrons' plasma energy is 5.82 eV (6.6 along b, 5.7 at 17° from a and 5.1 at 18° from c). The plasmon is given for light polarised in the direction in which the crystal conducts best. That polarisation's ε₁ first rises through zero at 9.74 eV, but with an ε₂ of 2.1 that is too damped to count as a plasmon. With such a loss a zero counts only if its width is under a fifth of its energy, and this one's width is more than that energy. That polarisation has no plasmon up to 24 eV.", "For light polarised in the direction in which the crystal conducts best, the ε₂ of the transitions between bands is already over 1 at 0.3 eV, the lowest energy that is looked at, so no onset is given.", "At 633 nm, by axis, ε is −18 + 10i at 48° from a, −13 + 9.8i along b and −8.6 + 13i at 14° from c. Depending on the polarisation, the reflectance runs from 63 to 80%, a contrast of 17 points.", "The absorption of a small sphere of it in water has no strong, clear peak between 0.5 and 5 eV, but rises to 96 μm² per μm³ by 5 eV. The sphere's plasmon needs ε₁ near −3.5 and a small ε₂."]}, "run_times": {"this_property": ["r²SCAN single point with independent-particle optics (12 atoms, 400 k-points, 100-point k-mesh for the optics, 159 bands, k·p interpolation between the k-points): 32 s on 16 vCPUs (AMD EPYC)."]}}